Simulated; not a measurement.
{"formula": "C5H5ClN2", "space_group": "P2_1/c", "property": "band gap", "method": {"name": "HSE06, without phonons or spin–orbit coupling, but for the values that name the coupling", "program": "dft", "known_error": ""}, "notes": ["Coordinates of k are in the reciprocal axes of the conventional cell."], "values": {"band_gap_eV": 3.82, "gap_type": "indirect, but nearly direct", "valence_top_at": "Γ", "conduction_bottom_at": "zone-boundary point k = (0.5, 0.5, −0.5)", "least_direct_gap_eV": 3.85, "least_direct_gap_at": "Γ", "band_gap_with_spin_orbit_eV": 3.82}, "structure": {"cell": {"a": 13.205, "b": 5.743, "c": 7.011, "beta": 103.87}, "sites": [["C", "4e", 0.1489, 0.1459, 0.469], ["C", "4e", 0.2208, 0.7046, 0.0973], ["C", "4e", 0.2466, 0.2219, 0.4447], ["C", "4e", 0.3187, 0.6403, 0.0772], ["C", "4e", 0.332, 0.0789, 0.5009], ["H", "4e", -0.0067, 0.2164, 0.4306], ["H", "4e", 0.065, 0.0747, 0.8376], ["H", "4e", 0.2081, 0.6261, 0.6567], ["H", "4e", 0.2545, 0.1071, 0.8851], ["H", "4e", 0.4078, 0.1348, 0.4851], ["N", "4e", 0.0638, 0.2146, 0.9239], ["N", "4e", 0.1375, 0.5651, 0.0456], ["Cl", "4e", 0.4228, 0.6676, 0.6387]], "relaxed_in": "r²SCAN+rVV10", "starting_structure": "a measured one from the Crystallography Open Database"}, "ground_state": {"method": "r²SCAN+rVV10", "program": "dft", "energy_above_hull_meV_per_atom": 272, "band_gap_eV": 3.01, "magnetic_order": "none"}, "notes_on_the_results": {"notes": ["Spin–orbit coupling doesn't change the gap in r²SCAN on this structure, and so is taken not to change HSE06's."]}, "run_times": {"this_property": ["HSE06 single point with band energies (52 atoms, 12 k-points, bands at 7 k-points): 47 s on 16 vCPUs (Intel Xeon).", "r²SCAN single point, 2 runs (52 atoms): 7 s (105 k-points) and 11 s (24 k-points) on 16 vCPUs.", "r²SCAN single point with band energies, 6 runs (52 atoms, 24 k-points): from 4 s (bands at 10 k-points) to 27 s (bands at 72 k-points) on 16 vCPUs, summing to 77 s.", "r²SCAN+SOC single point with band energies (52 atoms, 24 k-points, with a search for the band edges over many further k-points): 80 s on 16 vCPUs (Intel Xeon).", "Together these used 59 vCPU-minutes.", "Of these, the runs added for a study of the band edges with spin–orbit coupling (methods run: r²SCAN, r²SCAN+SOC) used 47 vCPU-minutes.", "A calculation may also rest on runs that weren't added for it."]}}